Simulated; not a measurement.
{"formula": "Sr2RhSbO6", "space_group": "P2_1/c", "property": "point defect", "of": {"defect": "Sb vacancy"}, "method": {"name": "DD-RSH-CAM supercell at one k-point, with the atoms held where r²SCAN left them after a search in PBEsol, and corrected for its size", "program": "VASP 6.6.1, with our DFT code for the band gap and the permittivities, and pydefect 0.10.1 for the correction"}, "notes": ["Charges from +1 to −5 were calculated, in a supercell of 80 atoms whose images lie 11.2 Å apart. There, at one mean-value k-point, away from Γ, VASP relaxed 51 defect structures with PBEsol, and then, with r²SCAN, the best at each charge that the defect held. A relaxation stops, often at its first step in the second functional, once it is predicted to gain under 4 meV more in the first or 8 meV in the second, and that gain is counted. One that runs out of steps may have up to 50 meV left. The size correction (after Kumagai and Oba) uses a static permittivity of 14.4 to 15.7 by axis."], "caution": "Some of these results are doubtful; see the notes after them.", "structure": {"cell": {"a": 5.649, "b": 5.61, "c": 9.743, "beta": 125.35}, "sites": [["Sr", "4e", 0.2438, 0.0292, 0.7491], ["Rh", "2a", 0, 0, 0], ["Sb", "2d", 0.5, 0, 0.5], ["O", "4e", 0.1867, 0.2125, 0.464], ["O", "4e", 0.253, 0.7211, 0.464], ["O", "4e", 0.3238, 0.0086, 0.255]], "relaxed_in": "r²SCAN", "starting_structure": "a calculated one from the Alexandria database"}, "values": {"stable_charges": null, "transition_levels": null}, "ground_state": {"method": "r²SCAN", "program": "our DFT code", "energy_above_hull_meV_per_atom": 19, "magnetic_order": "none"}, "notes_on_the_results": {"notes": ["VASP then ran DD-RSH-CAM on eight of the defect's structures and on the perfect cell, with the atoms held. Those are the states that were stable in r²SCAN or might become so, and the hybrid hasn't tested any other charge. The valence-band top is the perfect cell's highest level, moved by r²SCAN's step from its k-point to the true top, and the gap of 3.0 eV is DD-RSH-CAM's by our DFT code. These values leave out spin–orbit coupling, which narrows the ground state's gap by 0.04 eV. DD-RSH-CAM's share of exact exchange falls from 100% at short range to 16% at long range, which is the inverse of the crystal's electronic permittivity, and is half way between at 0.3 Å. Where a band edge is made of d levels whose shell isn't full, DD-RSH-CAM's gap can be far too wide: by 1 to 3 eV in the monoxides from MnO to NiO (Liu et al., 2020, J. Phys.: Condens. Matter 32, 015502). In our tests it is 0.7 eV too wide in TiO₂, whose shell is empty, and in LiCoO₂, whose cobalt has no moment, it is 6.5 eV where HSE06 gives 4.2.", "Its levels in DD-RSH-CAM aren't settled, since not every run finished soundly.", "Counting from the valence-band top, the study from r²SCAN's energies, in HSE06's gap of 2.0 eV, has (+1/0) at 0.36 eV; (0/−1) at 1.15 eV; (−1/−2) at 1.51 eV; (−2/−3) at 1.72 eV; (−3/−4) at 1.99 eV. That puts (+1/0) 1.67 eV, (0/−1) 0.88 eV, (−1/−2) 0.52 eV, (−2/−3) 0.31 eV and (−3/−4) 0.04 eV below HSE06's conduction-band bottom. Not all of that study's levels are settled.", "These further numbers aren't settled. By DD-RSH-CAM's own states, at −1, −2, −3, −4 and −5, (−1/−4) lies 1.23 eV below the conduction-band bottom, and (−4/−5) lies 0.85 eV below the conduction-band bottom.", "The remaining notes are on the crystal's structure and ground state.", "In our tests on compounds of Rh, Ir, Pd, Pt or Au with oxygen or a halogen, so narrow a gap in r²SCAN was typically 45 to 65% narrower than HSE06's, which may itself be too wide."], "on_the_method": {"known_error": "This sort of defect wasn't checked systematically, but donors' levels deeper than 0.1 eV were 0.4 eV from measured ones on average, and anion vacancies' 0.2 eV."}}, "run_times": {"this_property": ["Our DFT code, r²SCAN DFPT permittivity and Born charges with their ground state (20 atoms, 96 k-points, further k-points of its own for the field's response): 43 s on 16 vCPUs (AMD EPYC).", "Our DFT code, RPA@r²SCAN dielectric matrix at one q-point with its ground state (20 atoms, 2 k-points, 1,050 empty bands, 150 eV screening cutoff): 29 s on 16 vCPUs (Intel Xeon).", "Our DFT code, DD-RSH-CAM single point (20 atoms, 75 k-points): 2.9 min on 16 vCPUs (Intel Xeon).", "Our DFT code, DD-RSH-CAM's screened stand-in single point with band energies (20 atoms, 75 k-points, bands at 1 k-point): 4.2 min on 16 vCPUs (Intel Xeon).", "Our DFT code, r²SCAN single point (20 atoms, 36 k-points): 11 s on 4 vCPUs (Intel Xeon).", "Our DFT code, HSE06 single point with band energies (20 atoms, 75 k-points, bands at 1 k-point): 3.1 min on 16 vCPUs (Intel Xeon).", "Our DFT code, r²SCAN single point with band energies (20 atoms, 80 k-points, bands at 4 k-points): 16 s on 4 vCPUs (Intel Xeon).", "Our DFT code, r²SCAN DFPT Γ-point phonons, permittivity and Born charges with their ground state (20 atoms, 96 k-points, further k-points of its own for the field's response): 2.6 min on 16 vCPUs (Intel Xeon).", "pydefect, finite-size charge corrections, 67 runs: 1 to 3 s each on 4 vCPUs, summing to 2.4 min.", "Its runs, timed or not, include those on the perfect crystal, and the semilocal search for the defect's structures."]}}